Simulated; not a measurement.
{"formula": "Rh4GaSb", "space_group": "Cmcm", "property": "orbital make-up of the electronic states", "method": {"name": "r²SCAN, with Löwdin's projections of the states", "program": "our DFT code", "known_error": "In our tests on 61 crystals, our DFT code and VASP agreed within 0.05 eV on a centre and 1 point on a share nine times in ten, but another choice of orbitals often changes a share by 10 to 60% of itself, and typically moves a centre by 0.1 eV, or by 0.3 for an early metal's d and 0.7 for a metal's p."}, "notes": ["Our DFT code projects the states on free atoms' orbitals, made orthogonal by Löwdin's method, and our own script averages over energy, so counts and shares are approximate.", "A shell's centre is the mean energy of the middle 80% of its filled states, over all its element's atoms, and its marks are the means around their 10% and 90% points. Its count includes its share of the bonds, so a formally empty shell has one too.", "Energies are from the Fermi level, and states are counted down to −12 eV, or −17 for Ga 4s, Ga 4p, Sb 5s and Sb 5p. A shell may have gaps between its marks, so its centre is a mean and needn't be a level. Weight in a distant band can pull a mark far out, and the centre too.", "Densities of states are of both spins, and are converged to about 5%, except beside narrow peaks and in dips. Those at the Fermi level are averaged over about 0.1 eV, so beside a steep edge they take in its tail.", "The rest of the states lies in shells that aren't named, such as most elements' outer s, or in no orbital, as between the atoms. Most metals' empty p shells aren't projected on, so their neighbours' counts and shares take in part of that weight.", "These states are calculated without spin–orbit coupling, which would split Sb 5p."], "structure": {"cell": {"a": 4.001, "b": 12.416, "c": 7.172}, "sites": [["Rh", "4a", 0, 0, 0], ["Rh", "4c", 0, 0.1566, 0.25], ["Rh", "8f", 0, 0.3425, 0.0221], ["Ga", "4c", 0, 0.518, 0.25], ["Sb", "4c", 0, 0.8123, 0.25]], "relaxed_in": "r²SCAN", "starting_structure": "a calculated one from the Alexandria database"}, "values": {"filled_shells": {"Rh 4d": {"electrons_per_atom": 8.4, "centre_eV": -2.64, "lower_mark_eV": -5.1, "upper_mark_eV": -0.8}, "Ga 4s": {"electrons_per_atom": 1.1, "centre_eV": -7.4, "lower_mark_eV": -8.6, "upper_mark_eV": -2.9}, "Ga 4p": {"electrons_per_atom": 2.1, "centre_eV": -4.07, "lower_mark_eV": -7.4, "upper_mark_eV": -1.7}, "Sb 5s": {"electrons_per_atom": 1.5, "centre_eV": -10.82, "lower_mark_eV": -11.8, "upper_mark_eV": -4.5}, "Sb 5p": {"electrons_per_atom": 3.1, "centre_eV": -5.03, "lower_mark_eV": -6.9, "upper_mark_eV": -1.8}}, "states_at_the_fermi_level_per_eV_per_atom": 0.7, "mean_states_per_eV_per_atom_in_ranges_from_the_fermi_level": {"−1.5 to 0 eV": 1.19, "−0.3 to 0 eV": 0.5, "0 to 0.3 eV": 0.67, "0 to 1.5 eV": 0.52}, "shares_at_the_fermi_level_percent": {"Rh 4d": 90, "Sb 5p": 3, "Ga 4p": 2, "Ga 4s": 1, "Sb 5s": 1, "the rest": 3}, "states_at_the_fermi_level_per_eV_per_atom_of_its_element": {"Rh 4d": 0.94, "Ga 4s": 0.042, "Ga 4p": 0.077, "Sb 5s": 0.021, "Sb 5p": 0.13}}, "ground_state": {"method": "r²SCAN", "program": "our DFT code", "energy_above_hull_meV_per_atom": 37, "magnetic_order": "none"}, "notes_on_the_results": {"notes": ["Within 1.5 eV of the Fermi level the density of states, per eV and atom and averaged over about 0.1 eV, is highest (1.74) at −1.00 eV. Within 1.5 eV of the Fermi level it is lowest (0.37) at +0.50 eV."]}, "run_times": {"this_property": ["Our DFT code, r²SCAN single point with density of states (12 atoms, 405 k-points, 2,601-point k-mesh for the density of states): 52 s on 16 vCPUs (AMD EPYC)."]}}